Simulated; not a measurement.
{"formula": "Sr2RhIr3Ga4", "space_group": "P-4m2", "property": "orbital make-up of the electronic states", "method": {"name": "r²SCAN, with Löwdin's projections of the states", "program": "our DFT code", "known_error": "In our tests on 61 crystals, our DFT code and VASP agreed within 0.05 eV on a centre and 1 point on a share nine times in ten, but another choice of orbitals often changes a share by 10 to 60% of itself, and typically moves a centre by 0.1 eV, or by 0.3 for an early metal's d and 0.7 for a metal's p."}, "notes": ["Our DFT code projects the states on free atoms' orbitals, made orthogonal by Löwdin's method, and our own script averages over energy, so counts and shares are approximate.", "A shell's centre is the mean energy of the middle 80% of its filled states, over all its element's atoms, and its marks are the means around their 10% and 90% points. Its count includes its share of the bonds, so a formally empty shell has one too.", "Energies are from the Fermi level, and states are counted down to −12 eV, or −17 for Ga 4s and Ga 4p. A shell may have gaps between its marks, so its centre is a mean and needn't be a level. Weight in a distant band can pull a mark far out, and the centre too.", "Densities of states are of both spins, and are converged to about 5%, except beside narrow peaks and in dips. Those at the Fermi level are averaged over about 0.1 eV, so beside a steep edge they take in its tail.", "The rest of the states lies in shells that aren't named, such as most elements' outer s, or in no orbital, as between the atoms. Most metals' empty p shells aren't projected on, so their neighbours' counts and shares take in part of that weight.", "The empty d shell of Sr is projected on for the shares, and not for the counts.", "The d shell of Sr is wide enough to take in part of the neighbours' states, so its weight at the Fermi level can be too high.", "These states are calculated without spin–orbit coupling, which would split Ir 5d."], "structure": {"cell": {"a": 4.34, "c": 10.095}, "sites": [["Sr", "2g", 0, 0.5, 0.2414], ["Rh", "1a", 0, 0, 0], ["Ir", "1b", 0.5, 0.5, 0], ["Ir", "2g", 0, 0.5, 0.6263], ["Ga", "1c", 0.5, 0.5, 0.5], ["Ga", "1d", 0, 0, 0.5], ["Ga", "2g", 0, 0.5, 0.8783]], "relaxed_in": "r²SCAN", "starting_structure": "a calculated one from the Alexandria database"}, "values": {"filled_shells": {"Rh 4d": {"electrons_per_atom": 8.5, "centre_eV": -2.12, "lower_mark_eV": -4.0, "upper_mark_eV": -1.0}, "Ir 5d": {"electrons_per_atom": 8.3, "centre_eV": -2.36, "lower_mark_eV": -4.2, "upper_mark_eV": -1.1}, "Ga 4s": {"electrons_per_atom": 1.3, "centre_eV": -6.81, "lower_mark_eV": -8.6, "upper_mark_eV": -2.6}, "Ga 4p": {"electrons_per_atom": 2.1, "centre_eV": -3.19, "lower_mark_eV": -6.1, "upper_mark_eV": -0.8}}, "states_at_the_fermi_level_per_eV_per_atom": 0.35, "mean_states_per_eV_per_atom_in_ranges_from_the_fermi_level": {"−1.5 to 0 eV": 0.62, "−0.3 to 0 eV": 0.35, "0 to 0.3 eV": 0.39, "0 to 1.5 eV": 0.43}, "shares_at_the_fermi_level_percent": {"Ga 4p": 33, "Ir 5d": 32, "Sr 4d": 11, "Rh 4d": 9, "Ga 4s": 6, "the rest": 9}, "states_at_the_fermi_level_per_eV_per_atom_of_its_element": {"Sr 4d": 0.2, "Rh 4d": 0.31, "Ir 5d": 0.38, "Ga 4s": 0.051, "Ga 4p": 0.3}}, "ground_state": {"method": "r²SCAN", "program": "our DFT code", "energy_above_hull_meV_per_atom": 35, "magnetic_order": "none"}, "notes_on_the_results": {"notes": ["Within 1.5 eV of the Fermi level the density of states, per eV and atom and averaged over about 0.1 eV, is highest (1.41) at the lower end of that range. Within 1.5 eV of the Fermi level it is lowest (0.30) at −0.50 eV."]}, "run_times": {"this_property": ["Our DFT code, r²SCAN single point with density of states, 2 runs (10 atoms, 256 k-points, 1,575-point k-mesh for the density of states): 27 to 32 s each on 16 vCPUs (AMD EPYC).", "Of these, the runs added for the analysis of the shells (methods run: r²SCAN) used 7.2 vCPU-minutes.", "Of these, the runs added for the analysis of the Fermi level (methods run: r²SCAN) used 8.5 vCPU-minutes.", "A calculation may also rest on runs that weren't added for it."]}}